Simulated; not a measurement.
{"formula": "BaCoZnGa2", "space_group": "P4/mmm", "property": "Bader charges", "method": {"name": "r²SCAN, with Bader's analysis of the density", "program": "our DFT code", "known_error": "In our tests on over 100 crystals, our DFT code's and VASP's mean charges of an element differed by 0.01 e in the median, and by about 0.3 e at most, in perchlorates, where our DFT code's match a calculation with all the electrons."}, "notes": ["A Bader charge is not an oxidation state: in a salt it's usually smaller, and in an alloy it also counts how the atoms share the space.", "Our own script averages the atoms' charges, and gives any maximum of the density on a bond between two like atoms of a non-metal or metalloid to those atoms.", "Electrons between the atoms, as in an electride, count as an atom's unless the density has a maximum there.", "The remaining notes are on the crystal's structure and ground state.", "r²SCAN puts the magnetic metals Cr, Fe and Co too low in energy beside many of their compounds, so one that has been made can seem unstable, most of all where that element is among its competing phases.", "r²SCAN can give a metal moments that are too large, or that the real one lacks, and can choose the wrong order."], "values": {"mean_charges_e": {"Ba": 1.08, "Co": -0.62, "Zn": -0.12, "Ga": -0.17}, "mean_basin_volumes_Å3": {"Ba": 25.9, "Co": 15.7, "Zn": 19.5, "Ga": 21.3}}, "structure": {"cell": {"a": 4.645, "c": 4.803}, "sites": [["Ba", "1a", 0, 0, 0], ["Co", "1d", 0.5, 0.5, 0.5], ["Zn", "1c", 0.5, 0.5, 0], ["Ga", "2e", 0, 0.5, 0.5]], "relaxed_in": "r²SCAN", "starting_structure": "a calculated one from the Alexandria database"}, "ground_state": {"method": "r²SCAN", "program": "our DFT code", "energy_above_hull_meV_per_atom": 89, "magnetic_order": "ferromagnetic"}, "run_times": {"this_property": ["Our DFT code, r²SCAN single point with Bader charges (5 atoms, 1,024 k-points, spin-polarised): 75 s on 4 vCPUs (AMD EPYC)."]}}